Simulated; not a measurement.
{"material": "amorphous SiO₂/largely crystalline HfO₂ with an oxide layer of 75% Pb and 25% Th", "family": "dipole layers between amorphous silica and largely crystalline hafnia", "design": {"dopant": "Pb", "codopant": "Th", "share": 25}, "added_cations_1e14_per_cm2": {"Pb": 5.44, "Th": 1.81}, "method": "Learned potentials made this structure. NEP89 quenched the two films, and PET-MAD relaxed them, and then, with every mass set to 25 u, melted the middle of the stack at 5000 K, held it at 3200 K for 4.5 ps, cooled it to 1400 K in 9 ps and then to 100 K, and relaxed it. r²SCAN at 500 eV (PAW, Γ point, dipole correction) then relaxed it for up to 12 steps, towards 0.12 eV/Å. Atoms tagged 0 stayed where the potentials put them, and those tagged 2 moved as one body. The undoped stacks' and crystalline oxides' values were calculated beforehand in the DFT code, with the same PAW files. A threshold shift is the vacuum step of a blank, which is the same stack with a layer of HfO₂, less this stack's.", "check_against_measurements": "This method missed its check: for six elements, differences between mean shifts were 0.32 V off, where 0.25 was allowed and predicting no change gives 0.44. That supports a large change's direction, and not its size. The other quantities are unchecked. No measured shift was compared for Pb. No measured shift was compared for Th.", "limits": "There is no silicon channel, gate metal or fixed charge, and the layer was put at the interface by hand. The potentials have no explicit long-range electrostatics. PET-MAD's energies favour large dipoles more than r²SCAN's do, so it probably exaggerates differences between layers. The slab's free faces can set its gap. The melt's height is fixed by an assumed volume for each oxide, which the added thickness mostly repeats.", "note": "This is one small glass. Its step scatters from glass to glass by 0.6 to 1.2 V, depending on the layer, so only the mean of many is a prediction. A state's shares are as the DFT code divides it among the atoms, and another division would give other shares.", "zero_of_the_shifts": "The blank only adds HfO₂ to HfO₂, which should shift nothing, yet its vacuum step lies 0.26 ± 0.05 V from that of the stack with no layer, for an unknown cause. So the zero of these shifts is unsure by about that much, and those from the blank were mostly more negative than the measured ones.", "threshold_shift_of_all_cells_V": {"mean": -0.705, "standard_error": 0.078, "cells": 128, "mean_from_the_stack_with_no_layer": -0.44}, "r2SCAN": {"vacuum_step_hafnia_less_silica_eV": -0.409, "slab_gap_eV": 3.605, "highest_filled_state_shares": {"O": 0.8, "Si": 0.0, "Hf": 0.03, "Pb": 0.15, "Th": 0.01}, "lowest_empty_state_shares": {"O": 0.39, "Si": 0.04, "Hf": 0.01, "Pb": 0.55, "Th": 0.01}, "threshold_shift_V": -1.976, "largest_force_left_eV_per_angstrom": 0.097, "dopants": {"Pb": {"effective_coordination_number": 3.48, "oxygen_bond_angstrom": 2.363, "share_of_its_oxygens_on_Si": 0.5, "share_of_its_oxygens_on_Hf": 0.5}, "Th": {"effective_coordination_number": 5.94, "oxygen_bond_angstrom": 2.391, "share_of_its_oxygens_on_Si": 0.33, "share_of_its_oxygens_on_Hf": 0.67}}, "Si_O_Si_bridges": 44, "oxygens_on_one_Si": 8, "O_O_bonds": 0}, "structure_from_the_learned_potentials": {"cell_angstrom": [10.5, 10.5, 30.0], "elements": "O Si Si Si O O O Si O O O Si Si O Si O Si Si Si O Si O O Si O O O Si Si O O O O O Si O O Si O O Si O O O O Si O O Si O O O O Si O Si O O O Si Si O O Si O O O O O O O O Hf O O Hf O O O O Hf O O Hf Hf O Hf O O O Hf O Hf O O O O O Hf O Hf O O O Hf O O Hf O O Hf Hf O O Hf O O O O Hf Hf O O O O Hf O Hf O O Hf O O O Hf O O O Hf O Hf O O Hf Pb O Pb O Pb O Pb O O O Pb Pb Th O O Th O O", "tags": "111000111110010001101110010110011100010110000011001010110000011100100001212122111212211222111112212121112212111121222211221111222212112222221121111111111111111111", "positions_angstrom": [[2.969, 2.907, 12.354], [3.539, 4.214, 11.56], [6.758, 6.966, 9.334], [1.159, 3.825, 6.128], [6.919, 7.622, 6.143], [6.469, 1.469, 6.365], [10.052, 4.429, 10.152], [8.974, 5.301, 11.078], [10.111, 0.308, 12.702], [8.45, 9.677, 10.794], [3.962, 8.868, 11.247], [8.874, 3.632, 6.453], [10.361, 4.846, 8.628], [4.736, 1.438, 13.61], [3.841, 4.795, 5.931], [1.033, 4.197, 7.714], [7.846, 0.888, 7.042], [7.333, 0.17, 10.086], [4.248, 10.127, 10.257], [4.77, 3.497, 5.532], [7.939, 4.44, 13.729], [10.032, 1.092, 10.184], [1.064, 8.576, 12.999], [8.081, 8.376, 7.027], [1.217, 0.791, 8.364], [9.837, 6.413, 11.904], [1.856, 8.238, 7.545], [5.312, 8.193, 11.934], [0.527, 10.483, 9.543], [8.982, 2.022, 6.746], [10.392, 9.069, 8.997], [3.832, 3.95, 9.989], [5.992, 7.456, 10.654], [5.03, 4.564, 12.116], [2.26, 1.358, 7.262], [3.602, 4.779, 7.531], [3.718, 9.927, 8.755], [9.155, 0.538, 11.429], [2.317, 4.683, 5.339], [7.219, 3.26, 14.579], [3.514, 1.398, 12.583], [7.567, 8.204, 8.586], [1.594, 2.268, 6.113], [10.159, 4.002, 5.501], [4.715, 6.122, 5.61], [6.066, 3.047, 6.416], [8.389, 4.218, 12.162], [5.839, 10.218, 10.044], [0.318, 7.854, 8.021], [0.245, 6.421, 8.794], [1.412, 10.045, 10.845], [8.157, 9.908, 6.486], [2.248, 0.524, 13.141], [4.162, 3.597, 8.473], [7.693, 1.327, 11.333], [5.312, 5.593, 13.32], [7.372, 3.883, 5.891], [3.384, 2.216, 8.074], [7.768, 0.681, 8.628], [3.17, 9.232, 7.378], [5.41, 7.195, 6.62], [2.438, 5.294, 11.956], [7.846, 5.894, 9.985], [1.119, 10.084, 12.484], [5.585, 6.609, 8.135], [2.811, 0.039, 6.485], [3.837, 0.962, 11.038], [9.612, 7.793, 6.9], [8.996, 4.578, 7.776], [4.389, 8.449, 6.688], [5.712, 3.369, 7.987], [4.754, 7.069, 12.958], [4.211, 0.05, 24.232], [9.584, 8.563, 20.208], [5.684, 0.051, 22.847], [6.058, 8.931, 19.122], [2.919, 8.807, 24.604], [8.204, 7.049, 22.653], [2.584, 3.871, 16.231], [7.116, 7.142, 18.8], [2.206, 6.086, 16.852], [8.207, 3.55, 22.654], [2.218, 8.806, 20.894], [4.211, 3.55, 24.235], [6.795, 5.303, 23.139], [4.158, 2.645, 18.195], [3.407, 9.759, 17.342], [5.678, 7.051, 22.845], [0.112, 1.8, 24.655], [0.112, 8.801, 24.658], [5.869, 1.726, 19.184], [4.474, 10.275, 19.2], [7.983, 3.792, 20.55], [6.409, 3.731, 19.282], [1.705, 5.186, 21.035], [2.958, 0.051, 22.646], [5.359, 8.799, 24.66], [4.605, 7.479, 19.601], [9.463, 3.55, 24.235], [6.879, 5.472, 20.985], [1.545, 5.304, 23.133], [7.122, 1.964, 20.936], [0.142, 5.226, 17.334], [5.301, 8.987, 17.156], [1.548, 1.802, 23.132], [0.427, 7.053, 22.842], [1.788, 6.462, 18.85], [6.798, 1.8, 23.14], [4.273, 5.726, 17.391], [6.857, 8.659, 21.018], [8.302, 7.208, 20.572], [0.403, 4.92, 19.286], [5.683, 3.551, 22.848], [6.725, 4.998, 17.037], [1.548, 8.803, 23.131], [0.432, 0.052, 22.842], [0.11, 5.302, 24.658], [5.357, 5.302, 24.661], [0.144, 2.351, 16.582], [3.09, 3.398, 20.525], [9.461, 7.051, 24.235], [8.209, 0.044, 22.655], [4.143, 5.088, 20.258], [1.724, 3.408, 18.998], [9.412, 5.481, 20.507], [2.003, 2.173, 17.339], [2.956, 3.553, 22.651], [9.466, 0.048, 24.234], [8.17, 5.303, 24.608], [8.172, 1.803, 24.61], [2.89, 0.214, 20.488], [2.916, 5.306, 24.604], [4.651, 5.131, 14.7], [2.552, 8.079, 16.745], [6.797, 8.801, 23.138], [2.952, 7.06, 22.649], [0.431, 3.553, 22.843], [2.92, 1.803, 24.604], [4.208, 7.052, 24.233], [5.36, 1.8, 24.661], [2.918, 6.895, 20.478], [6.72, 2.191, 17.206], [8.17, 8.8, 24.611], [5.662, 5.626, 18.994], [1.513, 7.122, 11.164], [1.739, 1.774, 21.058], [1.255, 4.028, 14.275], [3.173, 0.878, 16.252], [5.846, 7.003, 16.016], [7.136, 0.106, 19.013], [6.696, 0.566, 13.837], [2.061, 0.376, 18.586], [9.22, 4.827, 14.671], [6.924, 5.738, 13.583], [9.139, 0.193, 20.365], [10.062, 7.215, 14.255], [5.077, 3.442, 16.246], [4.325, 1.816, 20.675], [1.384, 6.143, 14.965], [8.75, 3.553, 16.781], [6.194, 9.231, 12.739], [9.274, 3.44, 19.019]]}, "structure_after_r2SCAN": {"cell_angstrom": [10.5, 10.5, 30.0], "elements": "O Si Si Si O O O Si O O O Si Si O Si O Si Si Si O Si O O Si O O O Si Si O O O O O Si O O Si O O Si O O O O Si O O Si O O O O Si O Si O O O Si Si O O Si O O O O O O O O Hf O O Hf O O O O Hf O O Hf Hf O Hf O O O Hf O Hf O O O O O Hf O Hf O O O Hf O O Hf O O Hf Hf O O Hf O O O O Hf Hf O O O O Hf O Hf O O Hf O O O Hf O O O Hf O Hf O O Hf Pb O Pb O Pb O Pb O O O Pb Pb Th O O Th O O", "tags": "111000111110010001101110010110011100010110000011001010110000011100100001212122111212211222111112212121112212111121222211221111222212112222221121111111111111111111", "positions_angstrom": [[2.823, 2.832, 12.315], [3.375, 4.141, 11.518], [6.746, 6.98, 9.324], [1.159, 3.825, 6.128], [6.919, 7.622, 6.143], [6.469, 1.469, 6.365], [10.04, 4.411, 10.136], [8.911, 5.277, 11.001], [10.079, 0.354, 12.698], [8.439, 9.687, 10.796], [3.929, 8.823, 11.162], [8.874, 3.632, 6.453], [10.361, 4.846, 8.628], [4.578, 1.526, 13.761], [3.841, 4.795, 5.931], [1.033, 4.197, 7.714], [7.846, 0.888, 7.042], [7.319, 0.181, 10.092], [4.254, 10.121, 10.255], [4.77, 3.497, 5.532], [7.732, 4.353, 13.531], [10.028, 1.102, 10.185], [0.907, 8.56, 12.988], [8.081, 8.376, 7.027], [1.217, 0.791, 8.364], [9.737, 6.378, 11.863], [1.856, 8.238, 7.545], [5.262, 8.195, 11.911], [0.515, 10.49, 9.547], [8.982, 2.022, 6.746], [10.392, 9.069, 8.997], [3.713, 3.908, 9.955], [6.031, 7.467, 10.669], [4.875, 4.496, 12.032], [2.26, 1.358, 7.262], [3.602, 4.779, 7.531], [3.718, 9.927, 8.755], [9.124, 0.564, 11.423], [2.317, 4.683, 5.339], [7.058, 3.096, 14.289], [3.445, 1.368, 12.627], [7.567, 8.204, 8.586], [1.594, 2.268, 6.113], [10.159, 4.002, 5.501], [4.715, 6.122, 5.61], [6.066, 3.047, 6.416], [8.24, 4.175, 11.991], [5.837, 10.198, 9.997], [0.318, 7.854, 8.021], [0.245, 6.421, 8.794], [1.387, 10.045, 10.853], [8.157, 9.908, 6.486], [2.227, 0.427, 13.144], [4.162, 3.597, 8.473], [7.669, 1.342, 11.306], [5.116, 5.554, 13.21], [7.372, 3.883, 5.891], [3.384, 2.216, 8.074], [7.768, 0.681, 8.628], [3.17, 9.232, 7.378], [5.41, 7.195, 6.62], [2.264, 5.209, 11.889], [7.823, 5.875, 9.896], [1.046, 10.062, 12.484], [5.585, 6.609, 8.135], [2.811, 0.039, 6.485], [3.908, 0.925, 11.12], [9.612, 7.793, 6.9], [8.996, 4.578, 7.776], [4.389, 8.449, 6.688], [5.712, 3.369, 7.987], [4.615, 7.043, 12.846], [3.602, 0.029, 23.98], [8.964, 8.537, 19.917], [5.074, 0.03, 22.595], [5.448, 8.89, 18.875], [2.31, 8.787, 24.352], [7.594, 7.028, 22.401], [2.12, 3.812, 15.983], [6.505, 7.094, 18.53], [1.745, 6.067, 16.639], [7.598, 3.529, 22.402], [1.601, 8.779, 20.637], [3.602, 3.53, 23.983], [6.186, 5.282, 22.886], [3.624, 2.608, 17.944], [2.862, 9.731, 17.081], [5.069, 7.031, 22.593], [-0.497, 1.779, 24.403], [-0.497, 8.781, 24.405], [5.29, 1.683, 18.96], [3.871, 10.218, 18.973], [7.414, 3.761, 20.299], [5.875, 3.677, 18.994], [1.1, 5.161, 20.782], [2.349, 0.031, 22.394], [4.75, 8.778, 24.408], [4.018, 7.439, 19.392], [8.854, 3.529, 23.983], [6.282, 5.431, 20.728], [0.936, 5.284, 22.881], [6.518, 1.944, 20.693], [-0.39, 5.198, 17.091], [4.733, 8.964, 16.911], [0.939, 1.782, 22.88], [-0.182, 7.033, 22.59], [1.248, 6.427, 18.606], [6.189, 1.78, 22.888], [3.785, 5.719, 17.161], [6.253, 8.626, 20.765], [7.696, 7.183, 20.32], [-0.159, 4.898, 19.038], [5.074, 3.531, 22.596], [6.29, 4.87, 16.741], [0.938, 8.782, 22.878], [-0.177, 0.032, 22.589], [-0.499, 5.281, 24.405], [4.748, 5.281, 24.409], [-0.352, 2.292, 16.287], [2.491, 3.362, 20.3], [8.852, 7.03, 23.982], [7.6, 0.024, 22.402], [3.554, 5.046, 20.039], [1.177, 3.394, 18.738], [8.808, 5.47, 20.219], [1.456, 2.134, 17.108], [2.347, 3.532, 22.398], [8.857, 0.028, 23.982], [7.56, 5.282, 24.356], [7.563, 1.782, 24.357], [2.271, 0.182, 20.228], [2.307, 5.286, 24.352], [4.369, 5.117, 14.545], [1.98, 8.058, 16.504], [6.188, 8.78, 22.886], [2.342, 7.04, 22.396], [-0.178, 3.532, 22.59], [2.31, 1.783, 24.351], [3.599, 7.032, 23.981], [4.751, 1.78, 24.408], [2.326, 6.879, 20.248], [6.165, 2.07, 16.889], [7.56, 8.78, 24.359], [5.062, 5.565, 18.797], [1.454, 7.12, 11.2], [1.134, 1.751, 20.797], [0.822, 3.953, 14.046], [2.675, 0.876, 16.021], [5.564, 6.904, 15.884], [6.542, 0.066, 18.786], [6.536, 0.561, 14.062], [1.485, 0.36, 18.318], [8.953, 4.784, 14.514], [6.723, 5.653, 13.465], [8.532, 0.17, 20.122], [9.75, 7.206, 14.131], [4.53, 3.279, 15.98], [3.723, 1.781, 20.419], [1.031, 6.071, 14.717], [8.258, 3.518, 16.563], [6.054, 9.275, 12.75], [8.752, 3.378, 18.808]]}, "run_times": ["melt and quench of 2 cells with the learned potential PET-MAD, 64 runs (162 atoms): 2,107 to 6,017 s each on 4 vCPUs (AMD EPYC, Intel Xeon).", "r²SCAN relaxation, 128 runs (162 atoms): 150 to 1,161 s each on 16 vCPUs (AMD EPYC, Intel Xeon).", "HSE06 single point, 4 runs (162 atoms): 513 to 1,019 s each on 16 vCPUs (AMD EPYC, Intel Xeon)."]}